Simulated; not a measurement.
{"formula": "YScSe3", "space_group": "C2/m", "property": "self-trapping of a carrier as a small polaron", "of": {"carrier": "electron"}, "method": {"name": "r²SCAN+rVV10 supercell at one k-point, searched from several distortions in PBEsol, with the carrier's self-interaction avoided by taking its energy from an orbital of the distorted, neutral cell and its forces from a run with a twentieth of it", "program": "VASP 6.6.1, with our DFT code for the permittivities", "known_error": "In 34 cases in oxides and halides, of which only three were free holes, it agreed with measurement on whether a carrier traps itself."}, "notes": ["A starting distortion around a single atom was calculated for Sc and Y, and for no other element.", "Only a few of the crystal's bonds and sites were distorted, so a trap elsewhere isn't ruled out."], "caution": "The crystal's structure or ground state is in some doubt; see the notes after the results.", "values": {"trapping_energy_eV": 0.0}, "structure": {"cell": {"a": 6.822, "b": 12.063, "c": 6.68, "beta": 109.79}, "sites": [["Y", "4g", 0, 0.3318, 0], ["Sc", "2a", 0, 0, 0], ["Sc", "2d", 0, 0.5, 0.5], ["Se", "4i", 0.25, 0, 0.743], ["Se", "8j", 0.244, 0.156, 0.2535]], "relaxed_in": "r²SCAN+rVV10", "starting_structure": "a calculated one from the Alexandria database"}, "ground_state": {"method": "r²SCAN+rVV10", "program": "our DFT code", "energy_above_hull_meV_per_atom": 25, "magnetic_order": "none"}, "notes_on_the_results": {"notes": ["The supercell has 50 atoms, and its images lie 11.0 Å apart. In that cell, at one mean-value k-point, away from Γ, VASP relaxed four starting distortions with PBEsol, in which none bound the electron, and then the likeliest of them with r²SCAN+rVV10. In r²SCAN+rVV10, at that k-point, the undistorted cell's lowest empty orbital is 62% on Sc, 25% on Y and 13% on Se, counting only what lies within spheres about the atoms, which would miss much of it if it is s-like.", "No self-trapped electron was found. From the likeliest starting structure it spread too far to count as localised in both functionals, even when the forces that it exerts on the atoms were artificially increased. So the trapping energy is given as 0. A large polaron, wider than the cell, isn't ruled out.", "The remaining notes are on the crystal's structure and ground state.", "At its size, the gap in r²SCAN+rVV10 is typically 20 to 40% too narrow, by our tests, and can be under half the real one."]}, "run_times": {"this_property": ["Our DFT code, r²SCAN single point, 2 runs (10 atoms): 8 s (36 k-points) and 21 s (180 k-points) on 4 vCPUs (AMD EPYC).", "Our DFT code, r²SCAN single point with band energies, 2 runs (10 atoms, 36 k-points): 13 s (bands at 18 k-points) and 25 s (bands at 68 k-points) on 4 vCPUs (AMD EPYC).", "Our DFT code, r²SCAN DFPT Γ-point phonons, permittivity and Born charges with their ground state (10 atoms, 4×4×4 k-mesh, further k-points of its own for the field's response): 65 s on 16 vCPUs (AMD EPYC).", "pydefect, finite-size charge corrections: 3 s on 4 vCPUs (Intel Xeon)."]}}